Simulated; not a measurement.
{"formula": "ScPdSb", "space_group": "F-43m", "property": "point defect", "of": {"defect": "Ge on Sb's site"}, "method": {"name": "HSE06 supercell at one k-point, with the atoms held where r²SCAN left them after a search in PBEsol, and corrected for its size", "program": "VASP 6.6.1, with our DFT code for the band gap and the permittivities, and pydefect 0.10.1 for the correction", "known_error": "Only two deep acceptors' levels were checked, which were 0.06 and 0.13 eV deeper than measured."}, "notes": ["Charges from +1 to −1 were calculated, in a supercell of 48 atoms whose images lie 11.0 Å apart. There, at one mean-value k-point, away from Γ, VASP relaxed eight defect structures with PBEsol, and then, with r²SCAN, the best at each charge that the defect held. A relaxation stops, often at its first step in the second functional, once it is predicted to gain under 4 meV more in the first or 8 meV in the second, and that gain is counted. One that runs out of steps may have up to 50 meV left. The size correction (after Kumagai and Oba) uses a static permittivity of 19.4.", "This method can miss carriers that trap themselves on low-spin Co in its oxides, so it may miss one on Pd here, and a shallow level may in truth be deep.", "Only the nearest neighbours are listed, so longer bonds may be left out.", "A shallow level's depth isn't the hybrid's own, since the model takes its mass and permittivity from the study in r²SCAN."], "caution": "Some of these results are doubtful; see the notes after them.", "values": {"host_band_gap_eV": 0.47, "stable_charges": [0, -1], "transition_levels": [{"charges": "0/-1", "above_valence_band_eV": 0.02, "below_conduction_band_eV": 0.45, "kind": "shallow acceptor"}]}, "structure": {"cell": {"a": 6.342}, "sites": [["Sc", "4a", 0, 0, 0], ["Pd", "4c", 0.25, 0.25, 0.25], ["Sb", "4b", 0.5, 0.5, 0.5]], "relaxed_in": "r²SCAN", "starting_structure": "a calculated one from the Materials Project"}, "ground_state": {"method": "r²SCAN", "program": "our DFT code", "energy_above_hull_meV_per_atom": 0, "magnetic_order": "none"}, "notes_on_the_results": {"notes": ["VASP then ran HSE06 on two of the defect's structures and on the perfect cell, with the atoms held. Those are the states that were stable in r²SCAN or might become so, and the hybrid hasn't tested any other charge. The valence-band top is the perfect cell's highest level, moved by r²SCAN's step from its k-point to the true top, and the gap of 0.5 eV is HSE06's by our DFT code. These values leave out spin–orbit coupling, which narrows the ground state's gap by 0.06 eV.", "As the Fermi level rises through the gap, the defect's charge goes from 0 to −1. (0/−1) is shallow: no deeper state of its hole was found, and a hydrogen-like model with a calculated band mass of 0.56 free-electron masses binds it by roughly 0.02 eV. No positive state was found to be stable in the gap.", "Counting from the valence-band top, the study from r²SCAN's energies, in the same gap, has (0/−1) shallow, about 0.02 eV from the valence-band top by a hydrogen-like model.", "At a charge of −1, it has 4 Pd at 2.70 Å and 6 Sc at 3.10 Å, where Sb had 4 Pd at 2.75 Å and 6 Sc at 3.17 Å.", "In HSE06 some of the charge is in a band at a charge of 0, so that state is left out.", "These further numbers aren't settled. A state at a charge of 0 isn't counted, since some of the charge is in a band. If it is counted, then by HSE06's own states, at 0 and −1, (0/−1) lies 0.24 eV inside the valence band. The energy of so spread a hole depends on the cell. At its one k-point, the perfect crystal's highest filled level lies 0.51 eV below the valence-band top, and the hole gains up to 0.13 eV by exchange with itself.", "The remaining notes are on the crystal's structure and ground state.", "Without spin–orbit coupling, a narrow gap in r²SCAN of a compound of Sb, Te, Hg or Tl can be too wide as well as too narrow."]}, "run_times": {"this_property": ["Our DFT code, r²SCAN single point (3 atoms, 5×5×5 k-mesh): 5 s on 4 vCPUs (AMD EPYC).", "Our DFT code, HSE06 single point with band energies (3 atoms, 6×6×6 k-mesh, bands at 1 k-point): 17 s on 16 vCPUs (AMD EPYC).", "Our DFT code, r²SCAN single point with band energies (3 atoms, 7×7×7 k-mesh, bands at 4 k-points): 6 s on 4 vCPUs (AMD EPYC).", "Our DFT code, r²SCAN DFPT Γ-point phonons, permittivity and Born charges with their ground state (3 atoms, 7×7×7 k-mesh, further k-points of its own for the field's response): 25 s on 4 vCPUs (AMD EPYC).", "pydefect, finite-size charge corrections, 8 runs: 2 to 3 s each on 4 vCPUs, summing to 18 s.", "Its runs, timed or not, include those on the perfect crystal, and the semilocal search for the defect's structures."]}}